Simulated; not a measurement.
{"formula": "CaPd3Sb2", "space_group": "C2/m", "property": "electric field gradients and quadrupole couplings", "method": {"name": "r²SCAN", "program": "our DFT code", "known_error": "In our tests on 74 crystals, 83 quadrupole couplings of various elements lay typically 10% from the measured ones, and within 25% four times in five, though small ones can be far off."}, "notes": ["The gradients are for atoms at rest. Vzz is the tensor's principal value of largest size. A coupling is the size of eQVzz/h, for the isotope's tabulated quadrupole moment Q (Stone, IAEA, INDC(NDS)-0833, 2021). A site's number counts its element's sites in the structure's order.", "Spin–orbit coupling is left out, which can move the gradients at and beside Sb. In our tests it moved some heavy elements' by next to nothing, and Bi's in Bi₂Se₃ by over half."], "caution": "Some of these results are doubtful; see the notes after them.", "values": {"sites": {"Ca": {"Vzz_1e21_V_per_m2": 1.39, "asymmetry": 0.47, "isotope": "43Ca", "quadrupole_coupling_size_MHz": 1.37, "highest_NQR_line_MHz": 0.287}, "Pd1": {"Vzz_1e21_V_per_m2": -1.09, "asymmetry": 0.9, "isotope": "105Pd", "quadrupole_coupling_size_MHz": 17.4, "highest_NQR_line_MHz": 4.67}, "Pd2": {"Vzz_1e21_V_per_m2": 4.42, "asymmetry": 0.7, "isotope": "105Pd", "quadrupole_coupling_size_MHz": 70.6, "highest_NQR_line_MHz": 19.6}, "Pd3": {"Vzz_1e21_V_per_m2": 2.8, "asymmetry": 0.52, "isotope": "105Pd", "quadrupole_coupling_size_MHz": 44.6, "highest_NQR_line_MHz": 12.8}, "Sb1": {"Vzz_1e21_V_per_m2": -11.9, "asymmetry": 0.44, "Vzz_axis": "at 23° to its shortest bond (to Pd)", "isotope": "121Sb", "quadrupole_coupling_size_MHz": 157, "highest_NQR_line_MHz": 45.4}, "Sb2": {"Vzz_1e21_V_per_m2": 20.5, "asymmetry": 0.52, "Vzz_axis": "at 67° to its shortest bond (to Pd)", "isotope": "121Sb", "quadrupole_coupling_size_MHz": 269, "highest_NQR_line_MHz": 76.9}}}, "structure": {"cell": {"a": 16.342, "b": 4.531, "c": 6.746, "beta": 104.02}, "sites": [["Ca", "4i", 0.1196, 0, 0.1597], ["Pd", "4i", 0.0701, 0, 0.6746], ["Pd", "4i", 0.3061, 0, 0.0924], ["Pd", "4i", 0.3617, 0, 0.5087], ["Sb", "4i", 0.232, 0, 0.6986], ["Sb", "4i", 0.4849, 0, 0.2218]], "relaxed_in": "r²SCAN", "starting_structure": "a calculated one from the Alexandria database"}, "ground_state": {"method": "r²SCAN", "program": "our DFT code", "energy_above_hull_meV_per_atom": 38, "magnetic_order": "none"}, "notes_on_the_results": {"notes": ["By Löwdin's projections, Sb1's p orbital along the axis of Vzz holds 1.24 electrons, and the two across it 1.13 each on average; Sb2's p orbital along the axis of Vzz holds 1.04 electrons, and the two across it 1.25 each on average. These counts move charge from anions to cations, so they compare only between sites with like neighbours, and to about 0.03 electron. In our tests such counts followed large changes of a gradient, but not always those of about 10%.", "The gradient at Pd1, Pd2 and Pd3 is what is left of large parts that cancel. In our repeats of gradients over 0.3 × 10²¹ V/m² that passed our other checks, our DFT code's and VASP's sizes differed by over a quarter at 3 of 36 sites of Pd and 12 of 55 of Pt.", "At Ca, Pd1, Pd2 and Pd3, a coarser mesh of k-points may change the gradient by up to a quarter, or by 0.04 × 10²¹ V/m² where it is small.", "Where the asymmetry is near 1, Vzz's sign and axis say little.", "The remaining notes are on the crystal's structure and ground state.", "The crystal lies 38 meV per atom above another structure of this formula, one from Alexandria in space group C2/m too but with its atoms arranged differently."]}, "run_times": {"this_property": ["Our DFT code, r²SCAN single point with electric field gradients, 2 runs (12 atoms): 30 s (405 k-points) and 32 s (800 k-points) on 16 vCPUs (Intel Xeon).", "Our DFT code, r²SCAN single point (12 atoms, 405 k-points): 33 s on 16 vCPUs (Intel Xeon).", "Together these used 25 vCPU-minutes."]}}